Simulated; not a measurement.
{"formula": "CsBaAsSe4", "space_group": "P2_1/m", "property": "orbital make-up of the electronic states", "method": {"name": "r²SCAN+rVV10, with Löwdin's projections of the states", "program": "our DFT code", "known_error": "In our tests on 61 crystals, our DFT code and VASP agreed within 0.05 eV on a centre and 1 point on a share nine times in ten, but another choice of orbitals often changes a share by 10 to 60% of itself, and typically moves a centre by 0.1 eV, or by 0.3 for an early metal's d and 0.7 for a metal's p."}, "notes": ["Our DFT code projects the states on free atoms' orbitals, made orthogonal by Löwdin's method, and our own script averages over energy, so counts and shares are approximate.", "A shell's centre is the mean energy of the middle 80% of its filled states, over all its element's atoms, and its marks are the means around their 10% and 90% points. Its count includes its share of the bonds, so a formally empty shell has one too.", "Energies are from the valence-band top, and states are counted down to −17 eV. A shell may have gaps between its marks, so its centre is a mean and needn't be a level. Weight in a distant band can pull a mark far out, and the centre too.", "The shares of the highest filled and the lowest empty state are means over any states that are degenerate with them. Those within 0.3 eV can differ, since a flatter band nearby can outweigh that state.", "The rest of the states lies in shells that aren't named, such as most elements' outer s, or in no orbital, as between the atoms. Most metals' empty p shells aren't projected on, so their neighbours' counts and shares take in part of that weight.", "The empty d shell of Ba is projected on for the shares, and not for the counts.", "The empty d shell of Cs isn't projected on, so the other atoms' shares take in part of that weight.", "The d shell of Ba is wide enough to take in part of the neighbours' states, so its weight in the filled states can be too high.", "These states are calculated without spin–orbit coupling, which would split Ba 5p, Cs 5p and Se 4p.", "The remaining notes are on the crystal's structure and ground state.", "The gap in r²SCAN+rVV10 is typically 20 to 30% too narrow, by our tests."], "values": {"filled_shells": {"Cs 5p": {"electrons_per_atom": 6.0, "centre_eV": -7.83, "lower_mark_eV": -7.9, "upper_mark_eV": -7.7}, "Ba 5p": {"electrons_per_atom": 6.0, "centre_eV": -12.29, "lower_mark_eV": -12.9, "upper_mark_eV": -11.7}, "As 4s": {"electrons_per_atom": 1.5, "centre_eV": -12.45, "lower_mark_eV": -15.0, "upper_mark_eV": -8.7}, "As 4p": {"electrons_per_atom": 2.9, "centre_eV": null, "lower_mark_eV": null, "upper_mark_eV": -3.9}, "Se 4p": {"electrons_per_atom": 4.8, "centre_eV": -1.66, "lower_mark_eV": -4.8, "upper_mark_eV": -0.5}}, "shares_within_0.3_eV_of_the_valence_band_top_percent": {"Se 4p": 95, "Ba 5d": 3, "the rest": 2}, "shares_within_0.3_eV_of_the_conduction_band_bottom_percent": {"Se 4p": 61, "As 4s": 25, "Ba 5d": 4, "As 4p": 1, "the rest": 10}, "shares_of_the_highest_filled_state_percent": {"Se 4p": 97, "Ba 5d": 1, "the rest": 2}, "shares_of_the_lowest_empty_state_percent": {"Se 4p": 60, "As 4s": 27, "Ba 5d": 5, "the rest": 8}}, "structure": {"cell": {"a": 6.868, "b": 7.229, "c": 10.091, "beta": 109.93}, "sites": [["Cs", "2e", 0.1868, 0.25, 0.4128], ["Ba", "2e", 0.2828, 0.25, 0.9646], ["As", "2e", 0.6728, 0.25, 0.791], ["Se", "2e", 0.841, 0.25, 0.0364], ["Se", "2e", 0.8972, 0.25, 0.6668], ["Se", "4f", 0.4627, 0.5093, 0.7439]], "relaxed_in": "r²SCAN+rVV10", "starting_structure": "a calculated one from the Alexandria database"}, "ground_state": {"method": "r²SCAN+rVV10", "program": "our DFT code", "energy_above_hull_meV_per_atom": 0, "magnetic_order": "none"}, "notes_on_the_results": {"notes": ["Part of As 4p lies far down, among the s bands, which pull its lower mark down to −12.6 eV, and can pull its centre too, which comes out at −5.86 eV, so neither is given as a value.", "The highest energy at which Cs 5p holds most of the states is −7.64 eV, and the next band begins 3.00 eV above that. The highest energy at which Ba 5p holds most of the states is −11.64 eV, and the next band begins 2.45 eV above that."]}, "run_times": {"this_property": ["Our DFT code, r²SCAN+rVV10 single point with density of states, 2 runs (14 atoms, 48 k-points, 432-point k-mesh for the density of states): 33 to 39 s each on 16 vCPUs (AMD EPYC).", "Of these, the runs added for the analysis of the shells (methods run: r²SCAN+rVV10) used 10 vCPU-minutes.", "Of these, the runs added for the analysis of the band edges (methods run: r²SCAN+rVV10) used 8.8 vCPU-minutes.", "A calculation may also rest on runs that weren't added for it."]}}